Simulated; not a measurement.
{"formula": "KNO3", "space_group": "Pnma", "property": "Seebeck coefficient against doping and temperature", "of": {"carriers": "electrons"}, "method": {"name": "Boltzmann equation at a constant relaxation time, on r²SCAN's bands with spin–orbit coupling", "program": "The DFT code and BoltzTraP2 26.3.1", "known_error": "In our only tests with gaps over 1 eV in r²SCAN, on three oxides and TiCoSb, whose gaps reach 2.2 eV, it fell short of all 14 measured coefficients, typically by a third."}, "notes": ["BoltzTraP2 interpolated the bands from 63 k-points that symmetry leaves distinct, and misses further points near the edges by about 1 meV.", "Each mass is that of one parabolic band with as many electrons and the same conductivity or Seebeck coefficient.", "The values without an axis are for grains of all orientations side by side.", "While one sign of carrier conducts, the coefficient depends on how the relaxation time changes with energy, and not on its length. The second set of values has scattering in proportion to the density of states, which in doped crystals missed measurements by more, nearly always falling short, and sometimes had the wrong sign.", "Doping only moves the Fermi level in the static crystal's bands, which is crude at 10²¹ per cm³. Phonon drag and polarons are left out, and whether the crystal can be so doped or so heated isn't calculated.", "The remaining notes are on the crystal's structure and ground state.", "The gap in r²SCAN is typically 20 to 30% too narrow, by our tests."], "caution": "Some of these results are doubtful; see the notes after them.", "structure": {"cell": {"a": 7.114, "b": 5.753, "c": 7.058}, "sites": [["K", "4c", 0.1419, 0.25, 0.0962], ["N", "4c", 0.135, 0.25, 0.6387], ["O", "4c", 0.2469, 0.25, 0.5021], ["O", "8d", 0.0798, 0.0615, 0.7085]], "relaxed_in": "r²SCAN", "starting_structure": "a calculated one from the Materials Project"}, "values": {"net_doping_per_cm3": [1e+18, 1e+19, 1e+20, 1e+21], "seebeck_coefficient_microvolt_per_K": {"300 K": [-756, -557, -359, -164], "600 K": [-805, -606, -408, -208], "900 K": [-823, -625, -426, -225]}, "seebeck_coefficient_with_scattering_by_density_of_states_microvolt_per_K": {"300 K": [-728, -530, -333, -147], "600 K": [-794, -596, -398, -201], "900 K": [-818, -620, -421, -221]}, "seebeck_coefficient_by_axis_microvolt_per_K": {"a": {"300 K": [-719, -521, -322, -122], "600 K": [-762, -563, -364, -162], "900 K": [-789, -590, -392, -191]}, "b": {"300 K": [-759, -561, -363, -168], "600 K": [-811, -612, -414, -214], "900 K": [-828, -630, -431, -230]}, "c": {"300 K": [-774, -576, -377, -176], "600 K": [-802, -603, -404, -201], "900 K": [-816, -618, -419, -216]}}, "conductivity_over_relaxation_time_1e18_per_ohm_m_s": {"300 K": [0.0047, 0.047, 0.47, 4.4], "600 K": [0.0038, 0.038, 0.37, 3.6], "900 K": [0.003, 0.03, 0.29, 2.8]}, "conductivity_over_relaxation_time_by_axis_1e18_per_ohm_m_s": {"a": {"300 K": [0.002, 0.02, 0.19, 1.6], "600 K": [0.0011, 0.011, 0.11, 0.96], "900 K": [0.00074, 0.0074, 0.073, 0.65]}, "b": {"300 K": [0.01, 0.1, 1.0, 9.8], "600 K": [0.0086, 0.086, 0.85, 8.2], "900 K": [0.0069, 0.069, 0.69, 6.6]}, "c": {"300 K": [0.0018, 0.018, 0.18, 1.9], "600 K": [0.0016, 0.016, 0.16, 1.5], "900 K": [0.0012, 0.012, 0.12, 1.1]}}, "fermi_level_above_the_conduction_band_bottom_eV": {"300 K": [-0.17, -0.11, -0.05, 0.02], "600 K": [-0.39, -0.27, -0.15, -0.02], "900 K": [-0.62, -0.44, -0.27, -0.08]}, "conductivity_mass_in_electron_masses": {"300 K": [6.0, 6.0, 6.0, 6.4], "600 K": [7.5, 7.5, 7.5, 7.9], "900 K": [9.5, 9.5, 9.6, 10]}, "seebeck_mass_in_electron_masses": {"300 K": [7.6, 7.6, 7.6, 7.0], "600 K": [5.6, 5.6, 5.5, 5.1], "900 K": [4.3, 4.3, 4.3, 4.0]}, "highest_power_factor_over_relaxation_time_1e10_W_per_m_K2_s": {"300 K": 12, "600 K": 15, "900 K": 14}, "doping_at_that_power_factor_per_cm3": {"300 K": 9e+20, "600 K": 1e+21, "900 K": 1e+21}, "seebeck_coefficient_at_that_power_factor_microvolt_per_K": {"300 K": -177, "600 K": -208, "900 K": -225}, "gap_of_these_bands_eV": 3.9}, "ground_state": {"method": "r²SCAN", "program": "dft", "energy_above_hull_meV_per_atom": 15, "magnetic_order": "none"}, "notes_on_the_results": {"notes": ["The electrons are so heavy that they may hop rather than move in bands, which the calculation assumes.", "The bands have a gap of 3.90 eV, against a gap of 3.90 eV without spin–orbit coupling.", "Within 0.3 eV of their bottom, the conduction bands have minima at Γ (one valley), at the zone-boundary point k = (0, 0, 0.5) (one valley, 0.02 eV higher) and at the zone-boundary point k = (0.5, 0.5, 0.5) (one valley, shared by 2 bands, 0.28 eV higher). Here k is in the reciprocal axes of the conventional cell. Valleys with a barrier of under 15 meV between them count as one.", "The highest power factor is sought among the dopings of 10¹⁷ to 10²¹ per cm³ that give the coefficient the carriers' own sign, and leave the Fermi level within 0.5 eV of the gap. At 600 and 900 K it is still rising at one of those limits.", "The remaining notes are on the crystal's structure and ground state.", "The crystal's relaxation moved far from the starting structure.", "The crystal lies 15 meV per atom above another structure of this formula, a measured one (COD 9012754) in space group Pnma too but with its atoms arranged differently."]}, "run_times": {"this_property": ["r²SCAN+SOC single point with band energies, 2 runs (20 atoms, 36 k-points): 13 s (bands at 52 k-points) and 14 s (bands at 35 k-points) on 16 vCPUs (AMD EPYC).", "BoltzTraP2, band interpolation and Boltzmann transport (20 atoms, 8 bands, 63 irreducible k-points): 5 s on 4 vCPUs (AMD EPYC).", "BoltzTraP2, band interpolation and search for valleys (20 atoms, 8 bands, 63 irreducible k-points): 3 s on 4 vCPUs (AMD EPYC).", "Together these used 7.7 vCPU-minutes."]}}